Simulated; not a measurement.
{"formula": "Ba5Se4S", "space_group": "Immm", "property": "point defect", "of": {"defect": "Ba vacancy", "site": ["Ba", "2a", 0, 0, 0]}, "method": {"name": "HSE06 supercell at one k-point, with the atoms held where r²SCAN+rVV10 left them after a search in PBEsol, and corrected for its size", "program": "VASP 6.6.1, with our DFT code for the band gap and the permittivities, and pydefect 0.10.1 for the correction", "known_error": "This sort of defect wasn't checked systematically, but donors' levels deeper than 0.1 eV were 0.3 eV from measured ones on average, and anion vacancies' 0.5 eV; it binds localised holes less deeply than our study in r²SCAN, by up to 2 eV in the widest gaps."}, "notes": ["Charges from +4 to −2 were calculated, in a supercell of 50 atoms whose images lie 11.4 Å apart. There, at one mean-value k-point, away from Γ, VASP relaxed 33 defect structures with PBEsol, and then, with r²SCAN+rVV10, the best at each charge that the defect held. A relaxation stops, often at its first step in the second functional, once it is predicted to gain under 4 meV more in the first or 8 meV in the second, and that gain is counted. One that runs out of steps may have up to 50 meV left. The size correction (after Kumagai and Oba) uses a static permittivity of 12.1 to 12.5 by axis. Of three sites it is on the one that is lowest at a charge of −2, by 0.15 and 0.20 eV in PBEsol. Its other charges were started only there, and on another site its levels may differ.", "The remaining notes are on the crystal's structure and ground state.", "The gap in r²SCAN+rVV10 is typically 20 to 30% too narrow, by our tests."], "caution": "Some of these results are doubtful; see the notes after them.", "values": {"host_band_gap_eV": 2.84, "stable_charges": null, "transition_levels": [{"charges": "+4/+2", "above_valence_band_eV": null, "below_conduction_band_eV": null}, {"charges": "+2/-2", "above_valence_band_eV": null, "below_conduction_band_eV": null}]}, "structure": {"cell": {"a": 4.64, "b": 6.57, "c": 23.216}, "sites": [["Ba", "2a", 0, 0, 0], ["Ba", "4i", 0, 0, 0.2007], ["Ba", "4i", 0, 0, 0.4036], ["Se", "4j", 0.5, 0, 0.0996], ["Se", "4j", 0.5, 0, 0.3016], ["S", "2d", 0.5, 0, 0.5]], "relaxed_in": "r²SCAN+rVV10", "starting_structure": "a calculated one from the Alexandria database"}, "ground_state": {"method": "r²SCAN+rVV10", "program": "our DFT code", "energy_above_hull_meV_per_atom": 4, "magnetic_order": "none"}, "notes_on_the_results": {"notes": ["VASP then ran HSE06 on eight of the defect's structures and on the perfect cell, with the atoms held. Those are the states that were stable in r²SCAN or might become so, and the hybrid hasn't tested any other charge. The valence-band top is the perfect cell's highest level, moved by r²SCAN's step from its k-point to the true top, and the gap of 2.8 eV is HSE06's by our DFT code.", "As the Fermi level rises through the gap, the defect's charge seems to go from +4 to +2, then −2. (+4/+2) isn't settled, and came out 0.10 eV above the valence-band top and 2.74 eV below the conduction-band bottom. It takes more than one electron at once (negative U), and there the charge +3 lies 0.10 eV higher. (+2/−2) isn't settled: at a charge of −1, the study in r²SCAN, with self-interaction taken out, traps its hole, and the hybrid binds it less than that study does, and by under 0.6 eV if at all, on a structure from that study. Whatever that state's energy, the charges 0 and −2 cross 0.63 eV above the valence-band top and 2.21 eV below the conduction-band bottom. The charge of +2 may not be stable at all, since the state at a charge of −1 may lie lower.", "Counting from the valence-band top, the study from r²SCAN+rVV10's energies, in the same gap, has (+4/+2) at 0.07 eV; (+2/−1) at 0.54 eV; (−1/−2) at 0.83 eV. That study's energy at a charge of −1 isn't plain r²SCAN's, whose self-interaction tends to spread a carrier. The trapped hole's energy is taken from its orbital, as calculated in the same structure without that carrier.", "At a charge of −2, its 4 nearest Se (at first 3.28 Å away) move about 0.1 Å outwards, and its 2 nearest S (at first 3.28 Å away) move about 0.25 Å outwards. At a charge of +2, one Se atom nearby moves 2.9 Å, into the empty site, and then has 1 S at 2.26 Å and 1 Se at 2.45 Å. At a charge of +4, one Se atom nearby moves 3.7 Å, into the empty site, and then has 1 S at 2.24 Å and 3 Se at 2.41 to 2.81 Å.", "With self-interaction taken out, the study in r²SCAN traps a hole 0.83 eV from the valence-band top, at a charge of −1. Methods can differ by half an eV or more on such a carrier, even on one structure.", "At a charge of 0 or above, the vacancy's holes can bond the anions around it in many ways. So further starting structures brought those anions together, or moved one towards the empty site. The most promising new structures, if any, were also relaxed in r²SCAN+rVV10, and count where it finds them clearly lower. A still lower one isn't ruled out. That near the valence-band top, and at so high a charge, (+4/+2) may not lie in the gap at all, given the error of the correction for the cell's size.", "These further numbers aren't settled. A state at a charge of −1 isn't counted, since a carrier is bound less than in r²SCAN with its self-interaction taken out. If it is counted, then by HSE06's own states, at +4, +3, +2, +1, 0, −1 and −2, the metastable (−1/−2) lies 0.45 eV above the valence-band top, and (+2/−2) lies 0.70 eV above the valence-band top.", "At a charge of +4 it has in effect become Se on Ba's site beside a vacancy of Se. No barrier to that change was calculated, so a plain vacancy may persist, with other levels. Only the nearest neighbours are listed, so longer bonds may be left out.", "HSE06 often makes so wide a gap too narrow, by a few tenths of an eV or, in the widest, by over 2 eV, so levels may lie further from one edge or both than is given, and one just inside the true gap may be missed."]}, "run_times": {"this_property": ["Our DFT code, r²SCAN single point, 2 runs (10 atoms): 9 s (25 k-points) and 16 s (120 k-points) on 4 vCPUs (AMD EPYC).", "Our DFT code, r²SCAN single point with band energies, 2 runs (10 atoms, 25 k-points): 10 s (bands at 13 k-points) and 20 s (bands at 59 k-points) on 4 vCPUs (AMD EPYC).", "Our DFT code, HSE06 single point with band energies (10 atoms, 25 k-points, bands at 4 k-points): 1.9 min on 16 vCPUs (Intel Xeon).", "Our DFT code, r²SCAN single point with band energies (10 atoms, 64 k-points, bands at 4 k-points): 31 s on 4 vCPUs (Intel Xeon).", "Our DFT code, r²SCAN DFPT Γ-point phonons, permittivity and Born charges with their ground state (10 atoms, 40 k-points, further k-points of its own for the field's response): 61 s on 16 vCPUs (Intel Xeon).", "pydefect, finite-size charge corrections, 51 runs: 1 to 4 s each on 4 vCPUs, summing to 1.9 min.", "Its runs, timed or not, include those on the perfect crystal, and the semilocal search for the defect's structures."]}}